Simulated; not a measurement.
{"formula": "Li4CoF7", "space_group": "Imm2", "property": "magnetic ordering temperature, exchange couplings and magnons", "method": {"name": "r²SCAN+U (U = 2.3 eV on Co) fit to collinear orders' energies, with a classical Monte Carlo", "program": "The DFT code and UppASD 6.0.2", "known_error": "On oxides and fluorides with a U it was mostly too low, and came within a quarter of the measured ordering temperature for 7 of 9 in our first test but only 1 of 11 in a second, where it gave 0.1 to 2 times the measured one, and it was far too high for a ferromagnetic iodide."}, "notes": ["The couplings are from the energies of collinear orders, with the relaxed crystal held. 15 runs were made, in cells of up to 48 atoms. The k-meshes have 16 to 32 points.", "The magnons are from linear spin-wave theory without anisotropy.", "The Curie–Weiss temperature is much rougher than an ordering temperature, and can have the wrong sign where couplings compete.", "A coupling's neighbours are the number of such pairs that an atom of its first site has, on average.", "With the same couplings, quantum spins S would have mean-field and Curie–Weiss temperatures (S + 1)/S times as large as these classical ones.", "With a U the couplings and magnons may still be too strong. Classical spins order too low, which can hide that in the temperature.", "The remaining notes are on the crystal's structure and ground state.", "In our tests on five chlorides and bromides, the gap in r²SCAN with a U was up to 1.5 eV too narrow. We have tested no fluoride, whose gap may be several eV too narrow.", "r²SCAN+U can choose the wrong magnetic order, or give one to a crystal that really has none.", "With a U, an order of the d orbitals can distort a crystal far more than it really does."], "caution": "Some of these results are doubtful; see the notes after them.", "values": {"neel_temperature_K": 1.3, "mean_field_temperature_K": 3.5, "curie_weiss_temperature_K": -9.6, "model_keeps_the_order": true, "magnon_bandwidth_meV": 0.84, "fastest_magnon_speed_km_per_s": 0.52, "slowest_magnon_speed_km_per_s": 0.01, "mean_spins_with_what_they_induce_μB": {"Co": 4.0}, "chief_couplings": [{"pair": "Co–Co", "distance_Å": 5.79, "neighbours": 2, "spins": "opposed", "J_meV": -0.23}, {"pair": "Co–Co", "distance_Å": 5.84, "neighbours": 2, "spins": "opposed", "J_meV": -0.24}, {"pair": "Co–Co", "distance_Å": 5.84, "neighbours": 8, "spins": "half opposed", "J_meV": -0.19}, {"pair": "Co–Co", "distance_Å": 8.22, "neighbours": 4, "spins": "parallel", "J_meV": -0.01}]}, "structure": {"cell": {"a": 5.786, "b": 5.844, "c": 8.274}, "sites": [["Li", "4c", 0.253, 0, 0], ["Li", "4d", 0, 0.2507, 0.2543], ["Co", "2a", 0, 0, 0.6278], ["F", "2a", 0, 0, 0.3905], ["F", "2a", 0, 0, 0.8643], ["F", "2b", 0, 0.5, 0.375], ["F", "8e", 0.2317, 0.2361, 0.6273]], "relaxed_in": "r²SCAN+U (U = 2.3 eV on Co)", "starting_structure": "a calculated one, made by putting other elements into a structure from the Materials Project or the Crystallography Open Database and relaxing it with the learned potential PET-OMat"}, "ground_state": {"method": "r²SCAN+U", "program": "dft", "energy_above_hull_meV_per_atom": 42, "magnetic_order": "antiferromagnetic"}, "notes_on_the_results": {"notes": ["They are fitted to E = −Σ J e·e over pairs of unit vectors, so a positive J favours parallel spins. There are 6 couplings, out to 8.2 Å, which take in those of longer bonds. The fit misses the energies by 0.00 meV per spin, where those energies span 1.7 meV per spin.", "All of one atom's couplings add up to: Co +0.91 meV. In such a sum each counts as positive where it favours this order. In the model, parallel spins lie 1.7 meV per spin above this order, with the structure held.", "In the model this order is stable against every small turn, so no spiral, canting or other order lies lower.", "In one direction its order has next to no stiffness, since its layers or chains are hardly coupled or since couplings cancel, and a lone layer or chain of such spins never quite orders. So the Monte Carlo's figure is only an estimate: the temperature at which the order spreads across the finite sample that was simulated, or across one of its layers. Whether and where the real crystal orders would depend on its anisotropy and on quantum fluctuations, which are left out. Couplings that oppose this order cancel 47% of those that favour it. The Monte Carlo's figure is sensitive to errors in that share.", "The remaining notes are on the crystal's structure and ground state.", "The crystal's structure is within 0.1 Å of space group F-43m.", "The crystal's relaxation began in space group F-43m with 12 atoms in the primitive cell, and didn't keep that symmetry."]}, "run_times": {"this_property": ["r²SCAN+U single point, 2 runs (24 atoms, 32 k-points, spin-polarised): 26 to 42 s each on 4 vCPUs (Intel Xeon).", "r²SCAN+U single point, 13 runs (48 atoms, spin-polarised): from 6 s to 48 s (both of those: 16 k-points) on 16 vCPUs, summing to 6.7 min.", "UppASD, classical Heisenberg Monte Carlo temperature scan with the model's ground state and spin waves (2 spins and 16 couplings per cell, supercells of some thousands of spins): 17 s on 16 vCPUs (AMD EPYC).", "Together these used 1.9 vCPU-hours."]}}